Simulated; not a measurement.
{"molecule": "MoF2(OH)", "what": "The cross section and rate for the ionisation of difluoro(hydroxo)molybdenum by electrons, with its polarisability, in the gas", "formula": "HF2MoO", "ligands": {"OH": "hydroxo"}, "about": "Each species is calculated as one molecule in vacuum, in its lowest form found. Molecules are chosen to fill series, and some have never been made.", "series": ["The ions of MF2(OH), in the gas", "The ions of Mo(OH)X2, in the gas", "The ions of MoF2X, in the gas", "The ions of MoFₙ(OH), in the gas", "The ions of MoF₃₋ₙ(OH)ₙ, in the gas"], "method": {"structure": "The lowest form found of the neutral, a quartet, from starts that the learned potential OrbMol-v2 proposed. It was relaxed in ωB97X-D3(BJ), in PySCF.", "cross_section": "The binary-encounter-Bethe (BEB) model of Kim and Rudd (Phys. Rev. A 50, 3954), a formula with no fitted constant, on the binding and kinetic energies of Hartree–Fock orbitals from PySCF 2.15.1. Those are in def2-TZVP. The level with the largest share (99%) of the orbital that ωB97X-D3(BJ)'s ion lacks is moved to ωB97M-V's vertical ionisation energy, as is any that lies above that, and the others keep Hartree–Fock's energies, which are often too deep. The rates depend strongly on those levels, so they're rougher than the peak. It's the total over all the ions that a collision gives, but leaves out excitation followed by autoionisation. Orbitals of like energies are listed together. Atoms beyond Ne have that basis uncontracted, and SBKJC core potentials, after Huo and Kim (Chem. Phys. Lett. 319, 576). Ionisation from those cores is left out.", "on_G₀W₀'s_levels": "The same sum, on ωB97X-D3(BJ)'s orbitals in that basis, with their binding energies from PySCF's G₀W₀ (density-fitted, by analytic continuation), and with no level moved. Each estimates a band of the photoelectron spectrum, without spin–orbit coupling, though beyond about 20 eV a real band often breaks up into satellites. Levels that DFT puts deeper than 40 eV only keep DFT's energies, and are marked so. A level's make-up is Löwdin's, in the free atoms' orbitals. Each spin has levels of its own, which only roughly stand for the ion's multiplets.", "dipole_and_polarisability": "ωB97M-V without its VV10 term, in PySCF, with all electrons in x2c-TZVPPall and diffuse functions. The polarisability is the electronic part alone, from the dipole in small static fields."}, "checks_against_measurements": ["On 1 measured peak cross section of a transition metal's compound, BEB on Hartree–Fock's levels is off by 0.30 Å² (2.0%), but that is too few to judge. BEB on G₀W₀'s levels is off by 9.7%.", "The rates, and the cross sections away from the peak, aren't checked.", "On 23 measured first photoelectron bands of transition metals' compounds (mostly closed shells), G₀W₀ is off by a mean of 0.25 eV (2.6%) and at most 0.7 eV, which passes the limit of 5% that was set beforehand. Their deeper levels aren't checked.", "On 16 measured polarisabilities (of hydrides, halides, three metallocenes and OsO4), ωB97M-V is off by a mean of 0.31 Å³ (3.6%), which passes the limit of 6% that was set beforehand, as do its trends. It had no case like this one, so this counts as unchecked."], "vertical_ionisation_energy_eV": {"ωB97M-V": 9.34, "PBE0-D3(BJ)": 9.34, "r²SCAN-D4": 9.06, "B2GP-PLYP-D3(BJ)": 9.23, "CCSD(T)": 9.3}, "Hartree–Fock_orbitals_[binding_eV,kinetic_eV,electrons]": [[11.2, 48.9, 1], [11.9, 68.6, 2, "moved to the ionisation energy"], [14.2, 58.9, 1], [14.5, 59.9, 1], [14.9, 61.7, 1], [15.4, 63.2, 1], [16.7, 82.1, 3], [17.0, 78.0, 3], [17.9, 78.4, 3], [18.2, 77.5, 3], [19.0, 55.0, 1], [19.4, 53.3, 1], [36.0, 74.9, 2], [41.4, 106.1, 4], [48.3, 51.7, 1], [51.2, 51.0, 2], [55.1, 50.3, 2], [56.3, 49.6, 1], [82.0, 33.2, 1], [86.1, 32.7, 1], [560.0, 794.4, 2], [714.6, 1013.4, 4]], "BEB_cross_section_Å²": {"10 eV": 0.0595, "12 eV": 0.28, "15 eV": 0.683, "20 eV": 1.86, "30 eV": 4.25, "50 eV": 6.59, "70 eV": 7.54, "100 eV": 7.91, "200 eV": 7.05, "500 eV": 4.56, "1000 eV": 2.88}, "its_peak": {"eV": 103, "Å²": 7.91}, "BEB_rate_coefficient_for_Maxwellian_electrons_m³_per_s": {"kT = 2 eV": {"value": 1.4e-16, "with_the_methods'_highest_and_lowest_ionisation_energies": [1.4e-16, 1.6e-16]}, "kT = 3 eV": {"value": 1.1e-15, "with_the_methods'_highest_and_lowest_ionisation_energies": [1.1e-15, 1.2e-15]}, "kT = 5 eV": {"value": 7.3e-15, "with_the_methods'_highest_and_lowest_ionisation_energies": [7.3e-15, 7.7e-15]}, "kT = 10 eV": {"value": 4.2e-14, "with_the_methods'_highest_and_lowest_ionisation_energies": [4.2e-14, 4.3e-14]}}, "on_G₀W₀'s_levels": {"G₀W₀_levels_[binding_eV,kinetic_eV,electrons,make-up]": [[9.3, 70.9, 1, "76% Mo 4d, 21% F 2p"], [9.4, 58.9, 1, "72% Mo 4d"], [9.7, 52.1, 1, "76% Mo 4d"], [12.9, 63.0, 2, "84% O 2p"], [13.2, 64.5, 1, "78% O 2p"], [13.7, 66.9, 1, "64% O 2p, 23% F 2p"], [14.6, 82.1, 4, "95% F 2p"], [15.0, 78.7, 2, "84% F 2p"], [15.2, 75.6, 1, "76% F 2p"], [15.7, 77.6, 3, "79% F 2p"], [16.0, 77.7, 2, "76% F 2p"], [17.7, 55.7, 2, "66% O 2p"], [31.3, 75.6, 2, "74% O 2s"], [35.6, 107.9, 4, "91% F 2s"], [44.4, 51.1, 1, "100% Mo 4p", "DFT's"], [46.4, 50.1, 2, "94% Mo 4p", "DFT's"], [48.0, 50.1, 3, "97% Mo 4p", "DFT's"], [73.0, 33.2, 1, "98% Mo 4s", "DFT's"], [74.9, 33.1, 1, "98% Mo 4s", "DFT's"], [523.7, 793.9, 2, "100% O 1s", "DFT's"], [673.2, 1012.9, 4, "100% F 1s", "DFT's"]], "BEB_cross_section_Å²": {"10 eV": 0.0791, "12 eV": 0.387, "15 eV": 0.998, "20 eV": 2.8, "30 eV": 5.52, "50 eV": 8.11, "70 eV": 9.1, "100 eV": 9.41, "200 eV": 8.23, "500 eV": 5.24, "1000 eV": 3.29}, "its_peak": {"eV": 97, "Å²": 9.41}, "BEB_rate_coefficient_for_Maxwellian_electrons_m³_per_s": {"kT = 2 eV": 2e-16, "kT = 3 eV": 1.6e-15, "kT = 5 eV": 1e-14, "kT = 10 eV": 5.6e-14}, "agreement": "Its first level, at 9.30 eV, is 1% below ωB97M-V's vertical ionisation energy without its spin–orbit shift. Its peak is 19% above that on Hartree–Fock's levels, and its rate at kT = 3 eV is 45% above theirs."}, "in_ωB97M-V": {"dipole_moment_D": 2.02, "mean_polarisability_Å³": 6.25}, "atoms_in_ωB97X-D3(BJ)_Å": "Mo 0.000 0.000 0.000; F -1.239 1.208 -0.707; F 0.078 -0.368 1.832; O 1.212 -0.838 -1.157; H 2.072 -0.461 -1.375", "run_times": ["ωB97X-D3(BJ) relaxations of a neutral species, with its vibrations, and its single points in four functionals and with spin–orbit coupling, and its ions at that structure, its Hartree–Fock orbitals and its dipole in small fields, in PySCF (5 atoms): 676 s on 4 vCPUs (Intel Xeon).", "ωB97X-D3(BJ) single points of a neutral and its cation, with the neutral's Hartree–Fock orbitals and G0W0 levels, in PySCF (5 atoms): 39 s on 4 vCPUs (Intel Xeon)."]}